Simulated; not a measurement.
{"formula": "Sr6N3I2Cl", "space_group": "P-3m1", "property": "electric field gradients and quadrupole couplings", "method": {"name": "r²SCAN+rVV10", "program": "dft", "known_error": "In our tests on 74 crystals, 83 quadrupole couplings of various elements lay typically 10% from the measured ones, and within 25% four times in five, though small ones can be far off."}, "notes": ["The gradients are for atoms at rest. Vzz is the tensor's principal value of largest size. A coupling is the size of eQVzz/h, for the isotope's tabulated quadrupole moment Q (Stone, IAEA, INDC(NDS)-0833, 2021). A site's number counts its element's sites in the structure's order.", "Spin–orbit coupling is left out, which can move the gradients at and beside I. In our tests it moved some heavy elements' by next to nothing, and Bi's in Bi₂Se₃ by over half.", "The remaining notes are on the crystal's structure and ground state.", "The gap in r²SCAN+rVV10 is typically 20 to 30% too narrow, by our tests."], "structure": {"cell": {"a": 3.956, "c": 22.364}, "sites": [["Sr", "2c", 0, 0, 0.287], ["Sr", "2d", "1/3", "2/3", 0.059], ["Sr", "2d", "1/3", "2/3", 0.595], ["N", "1a", 0, 0, 0], ["N", "2d", "1/3", "2/3", 0.3461], ["I", "2d", "1/3", "2/3", 0.8271], ["Cl", "1b", 0, 0, 0.5]], "relaxed_in": "r²SCAN+rVV10", "starting_structure": "a calculated one, made by putting other elements into a structure from the Materials Project or the Crystallography Open Database and relaxing it with the learned potential PET-OMat"}, "values": {"sites": {"Sr1": {"Vzz_1e21_V_per_m2": 3.23, "asymmetry": 0.0, "isotope": "87Sr", "quadrupole_coupling_size_MHz": 23.8, "highest_NQR_line_MHz": 3.97}, "Sr2": {"Vzz_1e21_V_per_m2": 3.23, "asymmetry": 0.0, "isotope": "87Sr", "quadrupole_coupling_size_MHz": 23.8, "highest_NQR_line_MHz": 3.97}, "Sr3": {"Vzz_1e21_V_per_m2": 3.9, "asymmetry": 0.0, "isotope": "87Sr", "quadrupole_coupling_size_MHz": 28.8, "highest_NQR_line_MHz": 4.79}, "N1": {"Vzz_1e21_V_per_m2": 1.1, "asymmetry": 0.0, "isotope": "14N", "quadrupole_coupling_size_MHz": 0.546, "highest_NQR_line_MHz": 0.409}, "N2": {"Vzz_1e21_V_per_m2": 1.08, "asymmetry": 0.0, "isotope": "14N", "quadrupole_coupling_size_MHz": 0.532, "highest_NQR_line_MHz": 0.399}, "I": {"Vzz_1e21_V_per_m2": 18.9, "asymmetry": 0.0, "isotope": "127I", "quadrupole_coupling_size_MHz": 315, "highest_NQR_line_MHz": 94.4}, "Cl": {"Vzz_1e21_V_per_m2": 0.87, "asymmetry": 0.0, "Vzz_axis": "along c", "isotope": "35Cl", "quadrupole_coupling_size_MHz": 1.71, "highest_NQR_line_MHz": 0.855}}}, "ground_state": {"method": "r²SCAN+rVV10", "program": "dft", "energy_above_hull_meV_per_atom": 4, "magnetic_order": "none"}, "notes_on_the_results": {"notes": ["By Löwdin's projections, Cl's p orbital along the axis of Vzz holds 1.79 electrons, and the two across it 1.82 each on average. These counts move charge from anions to cations, so they compare only between sites with like neighbours, and to about 0.03 electron. In our tests an imbalance of under 0.2 electron followed the gradient poorly."]}, "run_times": {"this_property": ["r²SCAN+rVV10 single point with electric field gradients (12 atoms, 200 k-points): 38 s on 4 vCPUs (Intel Xeon).", "r²SCAN+rVV10 single point (12 atoms, 200 k-points): 47 s on 4 vCPUs (Intel Xeon).", "Together these used 5.7 vCPU-minutes."]}}